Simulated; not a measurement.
{"fragment": "AlH", "formula": "AlH", "face": "Ir(111)", "about": "Part of a network of reactions for the thermal atomic layer deposition of Ir on itself. The slab was cut from the crystal at rev-vdW-DF2's lattice (a = 3.859 Å), and is 11.1 Å thick, with its lowest 67% of atoms held. In rev-vdW-DF2's tests of this slab with Cl, CO and an adatom, a finer k-mesh than the energies' moved an energy of adsorption by up to 0.02 eV (1.0%), a wider cell (where the site was the same) by 0.05 eV (2.3%), and more held layers by 0.06 eV (2.9%), where the percentages are of those energies' mean size.", "method": "Plane-wave PAW DFT. rev-vdW-DF2 made the structures and vibrations, from starts that learned potentials proposed, and r²SCAN+rVV10, optB88-vdW and RPBE are single points on those structures. optB88-vdW is close kin to rev-vdW-DF2, so their agreement shows little, and RPBE has no dispersion, so it binds large fragments too weakly. A star marks what is adsorbed. Each fragment is alone in its cell on a clean face, where a film that grows is crowded and rough. Energies are electronic, with no zero-point energy unless they say so. The slab is Ir96, with its lowest 64 atoms held, in a cell of 1.03 nm² by 27.5 Å, with a dipole correction. Its k-mesh is 2×2 shifted for structures and 3×3 shifted for energies, which are extrapolated from a Gaussian smearing of 0.2 eV. Each energy had a search for lower electronic states. rev-vdW-DF2's also tested for a magnet, and the other methods have spin only where it found one. Free molecules and solids were relaxed in rev-vdW-DF2 too, in cells and meshes of their own, and each method has one cutoff for them and the slab. Atoms count as bonded within 1.22 times the sum of their covalent radii plus 0.1 Å, and hollows of different stacking aren't told apart. Wavenumbers are with the slab held still, so by the reduced mass the stretch of a bond to one of its atoms is too low, by up to about half where that atom is much the lighter.", "search": "The learned potential PET-MAD relaxed 32 starts, which were made by docking it at random sites. It then tried 16 changes to the lowest. Another learned potential relaxed 48 more starts. DFT relaxed 2 of the proposed structures.", "known_errors": ["Against 9 binding energies of H, O and small molecules on Ru, Rh and Ir, derived from measurements, the mean absolute error was 0.33 eV (29% of the mean size) in rev-vdW-DF2, 0.49 (43%) in r²SCAN+rVV10, 0.33 (29%) in optB88-vdW and 0.29 (25%) in RPBE. In rev-vdW-DF2, all of them were too strong. RPBE's error is mostly that of NH₃ and two alkanes, which it binds too weakly or not at all. In rev-vdW-DF2, 7 differences between them of over 0.2 eV (0.61 on average) were 25% off, and 100% had the right sign. So rev-vdW-DF2 missed our pass mark (0.2 eV and 25%, with differences under 50% off and 85% right in sign). Trends between faces are barely tested. No measured case had a halogen, a precursor or a large ligand, or was on Mo or a compound.", "In all 26 whole reactions that were checked against tabulated enthalpies (of metal halides, carbonyls and RuO₄), all four methods put the way from the gaseous precursor to the film too far uphill, by a mean 1.6 to 1.9 eV a molecule (47% to 57% of the mean size). Their spread doesn't show this error, and how it's shared among the steps is unknown.", "A random 75 early fragments were searched again, about three times as hard and from another seed. In rev-vdW-DF2 that found a state over 0.1 eV lower (3% of a mean formation energy) in 6 of them, by at most 0.8 eV. The larger ones among them had had about 50 to 65 starts on PET-MAD, where later ones have 112."], "first_starts_that_became_something_else_on_PET-MAD": {"Al* + H*": 23}, "formation_energy_eV": {"reaction": "Al(solid) + 0.5 H2(g) → AlH*", "rev-vdW-DF2": -1.72, "r²SCAN+rVV10": -1.85, "optB88-vdW": -1.8, "RPBE": -1.41, "range": "0.44 eV, 26% of their mean size (0.13 eV without RPBE)", "signs": "agree"}, "in_rev-vdW-DF2": {"bonded": "Al to 3 Ir", "bonds_to_the_slab_Å": {"Al1–Ir(s)": [2.51, 2.51, 2.51]}, "own_bonds_Å": {"Al1–H2": 1.58}, "bader_charge_e": 1.34, "bader_charges_e": {"Al1": 2.0, "H2": -0.67}, "work_function_eV": {"clean": 5.75, "with_it": 5.62}, "d_band_centre_of_the_bonded_atoms_when_clean_eV": -2.13, "largest_move_of_a_slab_atom_Å": 0.08, "wavenumbers_cm-1": "143 146 342 410 412 1888", "poses_and_their_eV_above_it_on_the_structures_mesh": [["Al to 3 Ir", 0.0], ["Al to 3 Ir", 0.05]], "structure_Å": "Al1 0.00 0.00 1.95; H2 0.00 0.00 3.53; Ir(s) -1.42 -0.81 0.04; Ir(s) 1.41 -0.81 0.04; Ir(s) -0.01 1.64 0.04"}, "run_times": ["a search for a fragment's poses with the learned potential PET-MAD (98 atoms): 99 s on 16 vCPUs (AMD EPYC).", "relaxations with a learned potential, and not DFT (98 atoms): 4 s on one shared H100.", "rev-vdW-DF2 relaxation of a slab, 3 runs (96 to 98 atoms): 58 to 80 s each on 16 vCPUs (AMD EPYC).", "rev-vdW-DF2 single point on a slab, with a search for lower electronic states, 3 runs (96 to 98 atoms): 30 to 554 s each on 16 vCPUs (AMD EPYC, Intel Xeon).", "r²SCAN+rVV10 single point on a slab, with a search for lower electronic states, 2 runs (96 to 98 atoms): 206 to 533 s each on 16 vCPUs (AMD EPYC).", "optB88-vdW single point on a slab, with a search for lower electronic states, 2 runs (96 to 98 atoms): 52 to 87 s each on 16 vCPUs (AMD EPYC, Intel Xeon).", "RPBE single point on a slab, with a search for lower electronic states, 2 runs (96 to 98 atoms): 39 to 61 s each on 16 vCPUs (AMD EPYC).", "rev-vdW-DF2 force constants of an adsorbate by finite differences in the DFT code (98 atoms): 217 s on 16 vCPUs (AMD EPYC)."]}